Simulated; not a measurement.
{"formula": "InGeO3", "space_group": "C2/c", "property": "Seebeck coefficient against doping and temperature", "of": {"carriers": "electrons"}, "method": {"name": "Boltzmann equation at a constant relaxation time, on r²SCAN's bands with spin–orbit coupling", "program": "The DFT code and BoltzTraP2 26.3.1", "known_error": "In our only tests with gaps over 1 eV in r²SCAN, on three oxides and TiCoSb, whose gaps reach 2.2 eV, it fell short of all 14 measured coefficients, typically by a third."}, "notes": ["BoltzTraP2 interpolated the bands from 227 k-points that symmetry leaves distinct, and misses further points near the edges by about 1 meV.", "Each mass is that of one parabolic band with as many electrons and the same conductivity or Seebeck coefficient.", "The values without an axis are for grains of all orientations side by side. In so low a symmetry the axes are the conductivity's principal ones, which are found anew at each doping and temperature.", "While one sign of carrier conducts, the coefficient depends on how the relaxation time changes with energy, and not on its length. The second set of values has scattering in proportion to the density of states, which in doped crystals missed measurements by more, nearly always falling short, and sometimes had the wrong sign.", "The highest power factor is sought among the dopings of 10¹⁷ to 10²¹ per cm³ that give the coefficient the carriers' own sign, and leave the Fermi level within 0.5 eV of the gap.", "Doping only moves the Fermi level in the static crystal's bands, which is crude at 10²¹ per cm³. Phonon drag and polarons are left out, and whether the crystal can be so doped or so heated isn't calculated.", "The remaining notes are on the crystal's structure and ground state.", "The gap of an oxide of Zn, Cd, In or tetravalent Sn in r²SCAN is often half the real one."], "structure": {"cell": {"a": 10.461, "b": 9.669, "c": 5.635, "beta": 104.34}, "sites": [["In", "4e", 0, 0.1067, 0.25], ["In", "4e", 0, 0.6884, 0.25], ["Ge", "8f", 0.2173, 0.4111, 0.3027], ["O", "8f", 0.1118, 0.0614, 0.6218], ["O", "8f", 0.1491, 0.491, 0.5289], ["O", "8f", 0.1563, 0.2464, 0.2383]], "relaxed_in": "r²SCAN", "starting_structure": "a calculated one from the Open Quantum Materials Database"}, "values": {"net_doping_per_cm3": [1e+18, 1e+19, 1e+20, 1e+21], "seebeck_coefficient_microvolt_per_K": {"300 K": [-643, -444, -248, -80], "600 K": [-718, -520, -322, -135], "900 K": [-756, -557, -359, -164]}, "seebeck_coefficient_with_scattering_by_density_of_states_microvolt_per_K": {"300 K": [-615, -417, -222, -55], "600 K": [-689, -491, -294, -116], "900 K": [-740, -542, -345, -162]}, "seebeck_coefficient_by_axis_microvolt_per_K": {"best conducting": {"300 K": [-632, -434, -237, -78], "600 K": [-714, -516, -319, -136], "900 K": [-755, -557, -359, -168]}, "second": {"300 K": [-637, -439, -243, -62], "600 K": [-696, -497, -299, -108], "900 K": [-730, -532, -334, -138]}, "third": {"300 K": [-689, -491, -293, -112], "600 K": [-765, -566, -367, -166], "900 K": [-790, -592, -392, -185]}}, "conductivity_over_relaxation_time_1e18_per_ohm_m_s": {"300 K": [0.012, 0.12, 1.2, 12], "600 K": [0.011, 0.11, 1.1, 11], "900 K": [0.011, 0.11, 1.1, 11]}, "conductivity_over_relaxation_time_by_axis_1e18_per_ohm_m_s": {"best conducting": {"300 K": [0.015, 0.15, 1.5, 13], "600 K": [0.014, 0.14, 1.4, 13], "900 K": [0.013, 0.13, 1.3, 12]}, "second": {"300 K": [0.014, 0.14, 1.4, 13], "600 K": [0.013, 0.13, 1.3, 11], "900 K": [0.011, 0.11, 1.1, 9.8]}, "third": {"300 K": [0.0052, 0.052, 0.56, 8.5], "600 K": [0.0075, 0.076, 0.78, 9.4], "900 K": [0.0088, 0.088, 0.89, 9.7]}}, "fermi_level_above_the_conduction_band_bottom_eV": {"300 K": [-0.13, -0.07, -0.01, 0.11], "600 K": [-0.32, -0.2, -0.07, 0.09], "900 K": [-0.51, -0.33, -0.15, 0.06]}, "conductivity_mass_in_electron_masses": {"300 K": [2.4, 2.4, 2.4, 2.4], "600 K": [2.5, 2.5, 2.5, 2.5], "900 K": [2.6, 2.6, 2.6, 2.6]}, "seebeck_mass_in_electron_masses": {"300 K": [3.2, 3.2, 3.1, 2.8], "600 K": [2.8, 2.8, 2.8, 2.6], "900 K": [2.5, 2.5, 2.5, 2.3]}, "highest_power_factor_over_relaxation_time_1e10_W_per_m_K2_s": {"300 K": 9.0, "600 K": 21, "900 K": 29}, "doping_at_that_power_factor_per_cm3": {"300 K": 3e+20, "600 K": 7e+20, "900 K": 9e+20}, "seebeck_coefficient_at_that_power_factor_microvolt_per_K": {"300 K": -153, "600 K": -158, "900 K": -174}, "gap_of_these_bands_eV": 2.19}, "ground_state": {"method": "r²SCAN", "program": "dft", "energy_above_hull_meV_per_atom": 134, "magnetic_order": "none"}, "notes_on_the_results": {"notes": ["The bands have a gap of 2.19 eV, against a gap of 2.19 eV without spin–orbit coupling.", "Within 0.3 eV of their bottom, the conduction bands have minima at Γ (one valley)."]}, "run_times": {"this_property": ["r²SCAN+SOC single point with band energies, 2 runs (20 atoms, 36 k-points): 31 s (bands at 47 k-points) and 1.8 min (bands at 204 k-points) on 16 vCPUs (Intel Xeon).", "BoltzTraP2, band interpolation and Boltzmann transport (20 atoms, 5 bands, 227 irreducible k-points): 4 s on 4 vCPUs (AMD EPYC).", "BoltzTraP2, band interpolation and search for valleys (20 atoms, 5 bands, 227 irreducible k-points): 2 s on 4 vCPUs (AMD EPYC).", "Together these used 37 vCPU-minutes."]}}